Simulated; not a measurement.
{"material": "amorphous Al₅₈Ti₄₂ oxide", "nominal_atomic_percent": {"Al": 21.4, "O": 63.1, "Ti": 15.5}, "how_its_cells_were_made": "The learned potential PET-MAD-S 1.6 cooled 6 melts of about 102 atoms (starting temperature 3100 to 3500 K) at 68 to 77 K/ps, with its pressure corrected to DFT's, to 45% of their starting temperature, and then to 300 K in a few ps. VASP, in r²SCAN+rVV10 without spin, then relaxed each glass's atoms and volume at 0 K. Springs kept the hot anions from pairing. So fast a quench leaves more disorder than a real glass has, and the composition may really crystallise or unmix.", "cell": "Number 5 of 6. One cell's values scatter about the glass's.", "atoms_in_the_cell": {"Al": 22, "O": 65, "Ti": 16}, "structure": {"method": "A learned potential's quench, last relaxed in r²SCAN+rVV10 by our DFT code.", "cubic_cell_side_angstrom": 10.396, "positions_angstrom": {"Al": [[1.09, 0.06, 3.22], [9.41, 1.52, 2.17], [5.37, 9.23, 1.68], [2.95, 7.66, 1.02], [7.15, 1.08, 10.29], [8.68, 10.14, 4.72], [9.44, 2.53, 5.15], [4.8, 2.81, 0.9], [6.1, 3.92, 9.17], [6.77, 3.11, 3.27], [3.39, 4.89, 10.16], [2.32, 8.83, 8.1], [4.06, 1.36, 3.37], [6.88, 3.84, 6.54], [0.6, 5.38, 5.49], [8.57, 1.29, 7.49], [6.19, 5.71, 4.72], [4.06, 2.39, 8.09], [9.67, 7.89, 6.61], [4.96, 7.22, 9.49], [3.85, 5.26, 3.04], [3.46, 0.07, 10.19]], "O": [[5.9, 5.55, 9.93], [10.37, 3.03, 2.14], [7.48, 4.26, 2.05], [4.36, 4.54, 1.35], [6.4, 2.66, 0.05], [8.98, 8.44, 5.04], [1.81, 9.97, 9.5], [9.68, 0.29, 3.4], [7.0, 0.18, 4.8], [3.99, 8.82, 8.95], [2.08, 4.54, 5.89], [1.16, 6.88, 4.69], [1.82, 8.85, 3.22], [5.51, 3.24, 7.5], [8.29, 7.43, 7.62], [10.12, 6.18, 6.74], [0.71, 0.62, 1.48], [4.83, 10.21, 3.16], [2.74, 4.83, 8.34], [4.29, 3.42, 9.58], [8.27, 2.75, 6.49], [2.87, 6.62, 2.46], [8.09, 5.9, 3.93], [9.96, 4.22, 4.65], [6.38, 8.18, 8.92], [10.34, 5.7, 2.28], [10.29, 4.05, 8.12], [2.24, 1.48, 3.2], [10.12, 0.97, 8.3], [0.54, 8.93, 7.25], [3.35, 6.63, 10.06], [7.9, 6.89, 1.43], [2.54, 7.4, 6.94], [5.32, 7.53, 0.95], [3.92, 8.7, 4.95], [5.97, 10.27, 0.36], [3.58, 9.29, 1.11], [1.15, 7.63, 0.87], [9.54, 9.09, 10.14], [8.72, 1.14, 0.63], [9.33, 0.64, 6.04], [7.27, 0.72, 8.53], [4.92, 6.51, 7.73], [3.87, 2.06, 5.04], [2.65, 3.95, 3.28], [3.42, 1.62, 0.87], [4.3, 5.6, 5.13], [4.42, 0.84, 8.81], [6.69, 8.71, 2.91], [0.77, 2.16, 5.53], [6.41, 3.86, 4.78], [9.54, 6.17, 9.77], [2.64, 10.06, 6.86], [9.72, 8.12, 2.54], [6.41, 7.55, 5.07], [5.86, 9.28, 6.73], [1.9, 4.11, 0.29], [5.56, 5.86, 3.05], [2.32, 2.24, 7.69], [5.34, 2.37, 2.59], [7.65, 4.31, 8.4], [0.94, 2.11, 10.07], [8.41, 2.42, 3.57], [1.18, 10.17, 5.02], [6.92, 5.61, 6.39]], "Ti": [[9.21, 4.52, 2.88], [8.12, 7.58, 3.36], [1.03, 0.58, 6.72], [2.37, 2.99, 4.81], [5.69, 9.8, 8.43], [1.41, 3.49, 8.8], [9.06, 5.48, 8.23], [2.25, 8.63, 5.3], [1.06, 7.21, 2.86], [6.34, 5.93, 1.34], [3.44, 5.81, 6.78], [9.69, 7.55, 0.63], [5.74, 9.29, 4.61], [1.65, 2.53, 1.36], [0.13, 0.28, 10.05], [6.55, 7.37, 7.05]]}}, "density": {"method": "The volume that VASP's r²SCAN+rVV10 gave after the learned potential's quench.", "known_error": "It was 4% from the measured density (root mean square) in 45 oxide glasses and dense films.", "g_per_cm3": 3.55}, "thermal_conductivity": {"method": "Calculated by the harmonic theory of Allen and Feldman, in r²SCAN+rVV10 without spin, by our plane-wave PAW DFT code. That relaxed the cell's atoms again at its volume, to 0.003 eV/Å, and found its force constants by perturbation theory, at 500 eV and Γ. They were interpolated to 4×4×4 wavevectors, with the long-ranged forces of the Born charges. A mode's diffusivity sums its couplings to the others by the heat flux, and we gave that sum's delta function a Gaussian's standard deviation of 1.4 meV, which is four spacings of the lower half of the modes. The modes have Bose–Einstein statistics, and the structure is frozen at every temperature. Anharmonicity, the long free paths of sound waves, any electrons' heat and a film's interfaces are left out.", "known_error": "It usually reads low, and it failed its check on films. For about 55 bulk oxide glasses at room temperature, it gave a median 0.8 of the measured value, and 0.65 to 1.1 for eight in ten. About a quarter of those were measured as diffusivities, which we multiplied by our own heat capacities. For 19 oxide and nitride films the median was 0.8 too, but that range was 0.5 to 1.6, and it predicted the changes between one laboratory's films no better than assuming none. In–Zn and In–Ga–Zn oxides read 0.45 to 0.75, and no oxide of Hf or Zr could be checked. Other temperatures are nearly unchecked, and the cold values can be much lower still, as Si₃N₄'s was at 100 K.", "at_300_k_w_per_m_k": 1.4, "along_x_y_and_z_at_300_k_w_per_m_k": [1.38, 1.34, 1.5], "by_temperature_w_per_m_k": {"100 K": 0.546, "150 K": 0.861, "200 K": 1.1, "250 K": 1.28, "300 K": 1.4, "400 K": 1.57, "500 K": 1.66, "600 K": 1.72}}, "dielectric_response": {"method": "Perturbation theory in r²SCAN+rVV10 by our DFT code, on a shifted 2×2×2 mesh, with the ions' part from the harmonic modes at Γ. One soft mode can dominate that part in a cell.", "known_error": "These weren't themselves checked against measurements. In 356 oxide cells both constants were a median 2% above those of a method in VASP, whose static constant erred by about 25% against measured oxides. That one was 1.6 to 1.8 times too high for five of nine films with much La or Zr, and only 0.4 to 0.6 of the four highest measured constants, those of Nb₂O₅, SrTa₂O₆, LaLuO₃ and a bismuth borate.", "electronic_dielectric_constant": 4.03, "static_dielectric_constant": 16.5, "mean_born_charges_e": {"Al": 3.02, "O": -2.18, "Ti": 4.7}}, "run_times": ["r²SCAN+rVV10 relaxation, perturbation theory with a field and Allen–Feldman sums in our DFT code (103 atoms): 434 s on 16 vCPUs (AMD EPYC)."]}